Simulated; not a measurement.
{"formula": "Ag2HgGeTe3S", "space_group": "Cm", "property": "orbital make-up of the electronic states", "method": {"name": "r²SCAN+rVV10, with Löwdin's projections of the states", "program": "our DFT code", "known_error": "In our tests on 61 crystals, our DFT code and VASP agreed within 0.05 eV on a centre and 1 point on a share nine times in ten, but another choice of orbitals often changes a share by 10 to 60% of itself, and typically moves a centre by 0.1 eV, or by 0.3 for an early metal's d and 0.7 for a metal's p."}, "notes": ["Our DFT code projects the states on free atoms' orbitals, made orthogonal by Löwdin's method, and our own script averages over energy, so counts and shares are approximate.", "A shell's centre is the mean energy of the middle 80% of its filled states, over all its element's atoms, and its marks are the means around their 10% and 90% points. Its count includes its share of the bonds, so a formally empty shell has one too.", "Energies are from the valence-band top, and states are counted down to −12 eV, or −17 for Hg 5d, Ge 4s, Ge 4p, Te 5s, Te 5p and S 3p. A shell may have gaps between its marks, so its centre is a mean and needn't be a level. Weight in a distant band can pull a mark far out, and the centre too.", "The shares of the highest filled and the lowest empty state are means over any states that are degenerate with them. Those within 0.3 eV can differ, since a flatter band nearby can outweigh that state.", "The rest of the states lies in shells that aren't named, such as most elements' outer s, or in no orbital, as between the atoms. Most metals' empty p shells aren't projected on, so their neighbours' counts and shares take in part of that weight.", "These states are calculated without spin–orbit coupling, which would split Hg 5d and Te 5p, and could mix or swap the make-up of the band edges.", "The remaining notes are on the crystal's structure and ground state.", "The ground state's two gaps alone don't show whether spin–orbit coupling has inverted the bands.", "r²SCAN+rVV10 puts Cu's and Ag's filled d levels too high, so such a compound's gap is typically 0.6 to 1.1 eV too narrow, and can close."], "values": {"filled_shells": {"Ag 4d": {"electrons_per_atom": 9.8, "centre_eV": -3.94, "lower_mark_eV": -4.9, "upper_mark_eV": -2.2}, "Hg 5d": {"electrons_per_atom": 10.0, "centre_eV": -7.15, "lower_mark_eV": -7.4, "upper_mark_eV": -6.6}, "Ge 4s": {"electrons_per_atom": 1.4, "centre_eV": -9.81, "lower_mark_eV": -14.0, "upper_mark_eV": -5.7}, "Ge 4p": {"electrons_per_atom": 2.4, "centre_eV": null, "lower_mark_eV": null, "upper_mark_eV": -2.1}, "Te 5s": {"electrons_per_atom": 1.8, "centre_eV": -11.4, "lower_mark_eV": -12.3, "upper_mark_eV": -6.3}, "Te 5p": {"electrons_per_atom": 4.5, "centre_eV": -2.76, "lower_mark_eV": -5.8, "upper_mark_eV": -0.7}, "S 3p": {"electrons_per_atom": 4.8, "centre_eV": -3.39, "lower_mark_eV": -6.1, "upper_mark_eV": -1.1}}, "shares_within_0.3_eV_of_the_valence_band_top_percent": {"Te 5p": 67, "Ag 4d": 16, "S 3p": 11, "Hg 5d": 1, "Ge 4p": 1, "the rest": 3}, "shares_within_0.3_eV_of_the_conduction_band_bottom_percent": {"Te 5p": 39, "Ge 4s": 14, "S 3p": 6, "Te 5s": 6, "Ag 4d": 4, "Ge 4p": 3, "Hg 5d": 1, "the rest": 28}, "shares_of_the_highest_filled_state_percent": {"Te 5p": 60, "S 3p": 19, "Ag 4d": 17, "Hg 5d": 2, "the rest": 2}, "shares_of_the_lowest_empty_state_percent": {"Te 5p": 45, "Te 5s": 11, "Ge 4s": 10, "Ag 4d": 7, "Hg 5d": 1, "the rest": 27}}, "structure": {"cell": {"a": 8.753, "b": 8.765, "c": 7.413, "beta": 125.43}, "sites": [["Ag", "4b", 0, 0.217, 0], ["Hg", "2a", 0.4256, 0, 0.5103], ["Ge", "2a", 0.9636, 0, 0.5453], ["Te", "2a", 0.3332, 0, 0.8138], ["Te", "4b", 0.3771, 0.2689, 0.2792], ["S", "2a", 0.8436, 0, 0.7389]], "relaxed_in": "r²SCAN+rVV10", "starting_structure": "a calculated one from the Open Quantum Materials Database"}, "ground_state": {"method": "r²SCAN+rVV10", "program": "our DFT code", "energy_above_hull_meV_per_atom": 37, "magnetic_order": "none"}, "notes_on_the_results": {"notes": ["Part of Ge 4p lies far down, among the s bands, which pull its lower mark down to −12.1 eV, and can pull its centre too, which comes out at −5.37 eV, so neither is given as a value."]}, "run_times": {"this_property": ["Our DFT code, r²SCAN+rVV10 single point with density of states (8 atoms, 180 k-points, 900-point k-mesh for the density of states): 48 s on 16 vCPUs (AMD EPYC)."]}}